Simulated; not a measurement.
{"formula": "InAl2As3", "space_group": "Cc", "property": "point defect", "of": {"defect": "interstitial As"}, "method": {"name": "HSE06 supercell at one k-point, with the atoms held where r²SCAN+rVV10 left them after a search in PBEsol, and corrected for its size", "program": "VASP 6.6.1, with our DFT code for the band gap and the permittivities, and pydefect 0.10.1 for the correction", "known_error": "This sort of defect wasn't checked systematically, but donors' levels deeper than 0.1 eV were 0.3 eV from measured ones on average, and anion vacancies' 0.5 eV."}, "notes": ["Charges from +3 to −3 were calculated, in a supercell of 48 atoms whose images lie 10.8 Å apart. There, at one mean-value k-point, away from Γ, VASP relaxed 23 defect structures with PBEsol, and then, with r²SCAN+rVV10, the best at each charge that the defect held. A relaxation stops, often at its first step in the second functional, once it is predicted to gain under 4 meV more in the first or 8 meV in the second, and that gain is counted. One that runs out of steps may have up to 50 meV left. The size correction (after Kumagai and Oba) uses a static permittivity of 11.4 to 11.6 by axis.", "Each charge's spin was chosen in PBEsol, at a k-point that splits degenerate levels, so a higher one may be the true one. Only its likeliest places were calculated, so a lower one may have been missed. Only the nearest neighbours are listed, so longer bonds may be left out.", "The remaining notes are on the crystal's structure and ground state.", "The gap in r²SCAN+rVV10 is typically 20 to 30% too narrow, by our tests."], "caution": "Some of these results are doubtful; see the notes after them.", "values": {"host_band_gap_eV": 2.04, "stable_charges": [3, 2, 1, 0, -1], "further_charges_may_be_stable": true, "transition_levels": [{"charges": "+3/+2", "above_valence_band_eV": 0.22, "below_conduction_band_eV": 1.82}, {"charges": "+2/+1", "above_valence_band_eV": 0.26, "below_conduction_band_eV": 1.78}, {"charges": "+1/0", "above_valence_band_eV": 0.58, "below_conduction_band_eV": 1.45}, {"charges": "0/-1", "above_valence_band_eV": 0.93, "below_conduction_band_eV": 1.11}]}, "structure": {"cell": {"a": 7.094, "b": 12.304, "c": 7.09, "beta": 109.35}, "sites": [["In", "4a", 0, 0.0862, 0], ["Al", "4a", 0.0007, 0.2534, 0.5007], ["Al", "4a", 0.0006, 0.4172, 1], ["As", "4a", 0.1075, 0.4178, 0.3675], ["As", "4a", 0.1329, 0.2605, 0.8693], ["As", "4a", 0.1367, 0.0926, 0.3901]], "relaxed_in": "r²SCAN+rVV10", "starting_structure": "a calculated one from the Alexandria database"}, "ground_state": {"method": "r²SCAN+rVV10", "program": "our DFT code", "energy_above_hull_meV_per_atom": 3, "magnetic_order": "none"}, "notes_on_the_results": {"notes": ["VASP then ran HSE06 on five of the defect's structures and on the perfect cell, with the atoms held. Those are the states that were stable in r²SCAN or might become so, and the hybrid hasn't tested any other charge. The valence-band top is the perfect cell's highest level, moved by r²SCAN's step from its k-point to the true top, and the gap of 2.0 eV is HSE06's by our DFT code.", "As the Fermi level rises through the gap, the defect's charge goes from +3 to +2, then +1, then 0, then −1. (+3/+2) lies 0.22 eV above the valence-band top and 1.82 eV below the conduction-band bottom. (+2/+1) lies 0.26 eV above the valence-band top and 1.78 eV below the conduction-band bottom. (+1/0) lies 0.58 eV above the valence-band top and 1.45 eV below the conduction-band bottom. (0/−1) lies 0.93 eV above the valence-band top and 1.11 eV below the conduction-band bottom.", "Counting from the valence-band top, the study from r²SCAN+rVV10's energies, in the same gap, has (+3/+2) at 0.20 eV; (+2/+1) at 0.22 eV; (+1/0) at 0.57 eV; (0/−1) at 0.86 eV.", "At a charge of −1, it has 2 Al at 2.43 to 2.49 Å, 1 As at 2.45 Å and 1 In at 2.52 Å, and one As atom has moved 1.2 Å away from it. At a charge of 0, with one unpaired electron and 52% of the atoms' spin on one As, it has 1 Al at 2.34 Å, 1 As at 2.40 Å and 1 In at 2.93 Å, and one As atom has moved 1.0 Å away from it. At a charge of +1, it has 2 Al at 2.47 to 2.61 Å, 3 As at 2.52 to 2.70 Å and 1 In at 2.83 Å. At a charge of +2, with one unpaired electron and 48% of the atoms' spin on one As, it has 5 As at 2.61 to 3.06 Å, 3 Al at 2.69 to 2.74 Å and 1 In at 2.72 Å. At a charge of +3, it has 6 As at 2.68 to 3.05 Å, 3 Al at 2.73 to 2.80 Å and 1 In at 2.80 Å.", "That near the valence-band top, and at so high a charge, (+3/+2) and (+2/+1) may not lie in the gap at all, given the error of the correction for the cell's size. The search stops at a charge of +3, though the defect has more electrons to lose. So a level may be missing where the Fermi level is low.", "The charge +2 is stable by only 0.02 eV, which is within this method's error, so it may not be stable at all."]}, "run_times": {"this_property": ["Our DFT code, r²SCAN single point, 2 runs (12 atoms): 22 s (36 k-points) and 24 s (135 k-points) on 4 vCPUs.", "Our DFT code, r²SCAN single point with band energies, 3 runs (12 atoms): from 26 s (4×4×4 k-mesh, bands at 4 k-points) to 30 s (36 k-points, bands at 64 k-points) on 4 vCPUs (Intel Xeon), summing to 83 s.", "Our DFT code, HSE06 single point with band energies (12 atoms, 36 k-points, bands at 2 k-points): 85 s on 16 vCPUs (AMD EPYC).", "Our DFT code, r²SCAN DFPT Γ-point phonons, permittivity and Born charges with their ground state (12 atoms, 60 k-points, 6×6×6 k-mesh for the density and further k-points of its own for the field's response): 10 min on 4 vCPUs (Intel Xeon 6975P-C).", "pydefect, finite-size charge corrections, 31 runs: 2 to 3 s each on 4 vCPUs, summing to 71 s.", "Its runs, timed or not, include those on the perfect crystal, and the semilocal search for the defect's structures."]}}